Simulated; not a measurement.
{"formula": "Ca2Ni3ZnGe4", "space_group": "P-4m2", "property": "electric field gradients and quadrupole couplings", "method": {"name": "r²SCAN", "program": "our DFT code", "known_error": "In our tests on 74 crystals, 83 quadrupole couplings of various elements lay typically 10% from the measured ones, and within 25% four times in five, though small ones can be far off."}, "notes": ["The gradients are for atoms at rest. Vzz is the tensor's principal value of largest size. A coupling is the size of eQVzz/h, for the isotope's tabulated quadrupole moment Q (Stone, IAEA, INDC(NDS)-0833, 2021). A site's number counts its element's sites in the structure's order."], "caution": "Some of these results are doubtful; see the notes after them.", "values": {"sites": {"Ca": {"Vzz_1e21_V_per_m2": 1.18, "asymmetry": 0.45, "isotope": "43Ca", "quadrupole_coupling_size_MHz": 1.16, "highest_NQR_line_MHz": 0.244}, "Ni1": {"Vzz_1e21_V_per_m2": 0.33, "asymmetry": 0.0, "isotope": "61Ni", "quadrupole_coupling_size_MHz": 1.28, "highest_NQR_line_MHz": 0.641}, "Ni2": {"Vzz_1e21_V_per_m2": -2.26, "asymmetry": 0.02, "isotope": "61Ni", "quadrupole_coupling_size_MHz": 8.84, "highest_NQR_line_MHz": 4.42}, "Zn": {"Vzz_1e21_V_per_m2": -0.22, "asymmetry": 0.0, "Vzz_axis": "along c", "isotope": "67Zn", "quadrupole_coupling_size_MHz": 0.648, "highest_NQR_line_MHz": 0.194}, "Ge1": {"Vzz_1e21_V_per_m2": -7.56, "asymmetry": 0.0, "isotope": "73Ge", "quadrupole_coupling_size_MHz": 35.8, "highest_NQR_line_MHz": 5.97}, "Ge2": {"Vzz_1e21_V_per_m2": -7.66, "asymmetry": 0.0, "isotope": "73Ge", "quadrupole_coupling_size_MHz": 36.3, "highest_NQR_line_MHz": 6.05}, "Ge3": {"Vzz_1e21_V_per_m2": 1.01, "asymmetry": 0.27, "isotope": "73Ge", "quadrupole_coupling_size_MHz": 4.81, "highest_NQR_line_MHz": 0.797}}}, "structure": {"cell": {"a": 4.096, "c": 9.913}, "sites": [["Ca", "2g", 0, 0.5, 0.2531], ["Ni", "1a", 0, 0, 0], ["Ni", "2g", 0, 0.5, 0.621], ["Zn", "1b", 0.5, 0.5, 0], ["Ge", "1c", 0.5, 0.5, 0.5], ["Ge", "1d", 0, 0, 0.5], ["Ge", "2g", 0, 0.5, 0.8587]], "relaxed_in": "r²SCAN", "starting_structure": "a calculated one from the Alexandria database"}, "ground_state": {"method": "r²SCAN", "program": "our DFT code", "energy_above_hull_meV_per_atom": 21, "magnetic_order": "none"}, "notes_on_the_results": {"notes": ["At Zn, a coarser mesh of k-points changes the gradient by 13%.", "The gradient at Ni1 and Ni2 is less sure than the known error says. In our repeats of gradients over 0.3 × 10²¹ V/m² that passed our other checks, our DFT code's and VASP's sizes differed by over a quarter at 17 of 48 sites of Ni and 12 of 44 of Ir, against 4% of all others.", "At Ca, Ni1, Ni2, Ge1, Ge2 and Ge3, a coarser mesh of k-points may change the gradient by up to a quarter, or by 0.04 × 10²¹ V/m² where it is small."]}, "run_times": {"this_property": ["Our DFT code, r²SCAN single point with electric field gradients (10 atoms, 2,352 k-points): 46 s on 16 vCPUs (AMD EPYC).", "Our DFT code, r²SCAN single point with electric field gradients (10 atoms, 1,152 k-points): 76 s on 4 vCPUs (AMD EPYC).", "Together these used 17 vCPU-minutes."]}}